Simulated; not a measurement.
{"formula": "CdZnTe2", "space_group": "Cm", "property": "lattice thermal conductivity", "of": {"temperature_K": 600}, "method": {"name": "the phonons' Boltzmann equation with three-phonon, four-phonon and isotope scattering, and wave-like tunnelling between branches, on forces from r²SCAN+rVV10", "program": "The DFT code, phono3py 4.13 and FourPhonon 1.3, with our own scripts for the force constants", "known_error": "In our tests near 300 K, some in PBEsol, crystals that were too anharmonic for this method or had imaginary modes came out at 0.3 to 4 times the measured value."}, "notes": ["Cd and Zn are ordered here on sites with like surroundings, over which a real sample may mix them at random. The conductivity is the ordered model's. Scattering by disorder is left out, so the disordered alloy's may be several times lower, above all where it mixes unlike masses.", "An element's sites are numbered in the order in which the structure lists them.", "Wavevectors q are in the reciprocal axes of the conventional cell.", "The values leave out spin–orbit coupling.", "The remaining notes are on the crystal's structure and ground state.", "The gap in r²SCAN+rVV10 is typically 20 to 30% too narrow, by our tests.", "With spin–orbit coupling a gap in r²SCAN+rVV10 is usually too narrow, so it needn't be nearer the real one than the gap without."], "caution": "Some of these results are doubtful; see the notes after them.", "structure": {"cell": {"a": 16.469, "b": 4.433, "c": 7.714, "beta": 117.39}, "sites": [["Cd", "2a", 0, 0, 0], ["Cd", "2a", 0.2414, 0, 0.9093], ["Zn", "2a", 0.4921, 0, 0.4873], ["Zn", "2a", 0.7496, 0, 0.4172], ["Te", "2a", 0.0501, 0, 0.6985], ["Te", "2a", 0.3097, 0, 0.3185], ["Te", "2a", 0.5676, 0, 0.248], ["Te", "2a", 0.8088, 0, 0.7966]], "relaxed_in": "r²SCAN+rVV10", "starting_structure": "a calculated one from the Alexandria database"}, "values": {"conductivity_W_per_m_K": null}, "ground_state": {"method": "r²SCAN+rVV10", "program": "dft", "energy_above_hull_meV_per_atom": 19, "magnetic_order": "none"}, "notes_on_the_results": {"notes": ["The conductivity isn't settled, since in displacements as large as thermal motion's at 600 K the cubic forces are 32.9% of the harmonic ones, and we trust force constants of the lattice at rest only up to 30%. Its phonons' widths are on average 4.2% of their frequencies. The fitted force constants give no imaginary phonon.", "The solution itself came to 1.77 W/(m K), as a mean over directions. That and the figures below may be far off, and count as no values. In our tests, crystals that were too anharmonic mostly came out at 0.4 to 0.9 times their measured conductivities, but CuI at 4 times. The force constants were fitted to the forces in 178 randomly displaced supercells, with Born charges found by perturbation theory with r²SCAN.", "By direction, the solution came to 1.85 W/(m K) along a, 1.83 along b and 1.72 along c, and its principal values are 1.63, 1.83 and 1.86. The lowest lies 11° from the normal to a and b.", "The heat capacity is 1.32 MJ/(m³ K). In displacements as large as classical thermal motion's, the cubic forces are 33% of the harmonic ones. The strongest bonds set that figure, which says little of a loosely held atom. Over all the modes, most of which carry little heat, the phonons' widths are on average 4.2% of their frequencies, and would be 2.2% without four-phonon scattering. Four-phonon collisions make 35% of the scattering of those that carry the heat.", "Half of the heat is carried by phonons below 27 cm⁻¹, and nine tenths below 77, in a spectrum that reaches 193. Half is carried by free paths of over 33 nm, in modes that hold 1.1% of the heat capacity. Half is carried by phonons that are faster than 1.6 km/s, and half by those that live longer than 21 ps. These medians follow whichever modes still carry the heat, so more scattering can raise them.", "By frequency, in steps of 10 cm⁻¹ from zero, the shares of the heat are 10, 25, 21, 14, 8, 6, 4, 3, 3 and 3%, with 4% above 100. By branch, counted from the lowest at each wavevector, the first 6 carry 24, 26, 15, 5, 4 and 2%, and the other 18 together 23%.", "These are the 8 modes with the largest shares of the heat on this mesh of 1,350 wavevectors, each with its number of equivalent wavevectors, its frequency, speed and lifetime, and their joint share: branch 2 at q = (1/5, 0, −1/9), ×2, 10 cm⁻¹, 2.0 km/s, 180 ps, 1.9%; branch 3 at q = (0, 0, 1/9), ×2, 19 cm⁻¹, 3.4 km/s, 58 ps, 1.9%; branch 3 at q = (1/5, 0, −1/9), ×2, 18 cm⁻¹, 3.4 km/s, 58 ps, 1.9%; branch 3 at q = (1/5, 0, 0), ×2, 18 cm⁻¹, 3.9 km/s, 49 ps, 1.8%; branch 3 at q = (1/5, 1/15, 0), ×4, 23 cm⁻¹, 3.2 km/s, 34 ps, 1.7%; branch 3 at q = (0, 1/15, 0), ×2, 17 cm⁻¹, 3.2 km/s, 47 ps, 1.4%; branch 3 at q = (1/5, 1/15, −1/9), ×4, 25 cm⁻¹, 3.2 km/s, 28 ps, 1.4%; branch 2 at q = (1/5, 0, 0), ×2, 7 cm⁻¹, 1.5 km/s, 230 ps, 1.3%. The modes nearest Γ also stand for the longer waves that the mesh misses, so their shares, and those of the lowest frequencies, depend on the mesh. The four-phonon rates are sampled at random, so the lifetime and share of a mode that is scattered mostly that way can be far off.", "It would be 65% higher without four-phonon scattering, 1% higher with one isotope of each element, and 1% lower by relaxation times, which treat every collision as resisting the flow. Tunnelling between modes gives 7% of it, or 0.12 W/(m K), which is left out of the shares of the heat above. Our own correction for the longest sound waves, which phono3py's mesh samples poorly, gives 11% of the conductivity. In grains of 100 nm, whose walls scatter every phonon, it is 1.23 W/(m K), or 69% as much. Of the heat in those grains, tunnelling aside, half is carried below 36 cm⁻¹ and nine tenths below 89, and the lowest three branches carry 52%. With the bulk crystal's tunnelling, the conductivity within such a grain is 1.23 W/(m K) along a, 1.35 along b and 1.17 along c. Tunnelling isn't calculated again for the mean values without four-phonon scattering, with one isotope of each element and in grains, but is held at 0.12 W/(m K).", "By the fitted force constants, the lowest optical mode at Γ is 28 cm⁻¹, moving the atoms mostly along b, with 51% of its kinetic energy on Cd (29% on Cd2 and 22% on Cd1) and 47% on Te (25% on Te4 and 18% on Te3); and the lowest mode of the waves that double the cell, at the zone-boundary point q = (1, 0, 0), is 25 cm⁻¹, moving the atoms mostly along b, with 51% of its kinetic energy on Te (38% on Te4) and 46% on Cd (41% on Cd2). Under 40 cm⁻¹ the fit can be off by tens of cm⁻¹, and can hide a weak instability.", "At 600 K its phonons are strongly damped. Heat then also shifts their frequencies, which is left out, and can change the value by a third or more.", "A separate calculation of its harmonic spectrum, by frozen waves, found no imaginary mode at its own wavevectors.", "The remaining notes are on the crystal's structure and ground state.", "Another structure of this formula, one from the Materials Project in space group I-42d, lies 15 meV per atom below the crystal."]}, "run_times": {"this_property": ["Drawing of randomly displaced supercells: 1 s on 4 vCPUs (AMD EPYC).", "r²SCAN+rVV10 single point, 142 runs: from 8 s (40 atoms, 4 k-points) to 31 s (40 atoms, 18 k-points) on 16 vCPUs (AMD EPYC), summing to 33 min.", "r²SCAN+rVV10 single point, 40 runs (24 atoms): from 19 s to 26 s (both of those: 2×2×2 k-mesh) on 4 vCPUs (AMD EPYC), summing to 15 min.", "r²SCAN DFPT permittivity and Born charges with their ground state (8 atoms, 96 k-points, 450-point k-mesh for the density and further k-points of its own for the field's response): 2.1 min on 16 vCPUs (AMD EPYC).", "phono3py and FourPhonon, phonon Boltzmann transport with three-phonon scattering and randomly sampled four-phonon processes, after a fit of force constants to given forces (8 atoms, 1,350 three-phonon q-points): 5.6 min on 16 vCPUs (Intel Xeon).", "Together these used 12 vCPU-hours."]}}